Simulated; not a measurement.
{"formula": "Ra2LaSbO6", "space_group": "Fm-3m", "property": "relaxed structure and formation energy", "method": {"name": "r²SCAN", "program": "dft", "known_error": "On oxides and halides in our tests, it missed measured formation enthalpies by 0.07 eV per atom and volumes by 1% on average."}, "notes": ["A learned potential took the relaxation's first steps, and DFT finished it. No distortion of lower symmetry was looked for, except any that an order of spins or orbitals brings, so the crystal may be unstable against one.", "The values with spin–orbit coupling rest on a further run, with no atom moved. All the others leave it out.", "The hull is built from a list of measured and predicted phases of these elements, in the same method. Most of those were relaxed by a learned potential and then loosely by DFT, which in a few left the potential's cell as it was.", "The formation energy is relative to bcc Ra, double hcp La, rhombohedral Sb and O₂ molecules.", "Nearly all the compounds of Ra from which the hull is built are copies of like elements' compounds, so a missing competing phase is likelier than usual.", "Radium has no stable isotope, so this crystal is radioactive.", "The gap in r²SCAN is typically 20 to 30% too narrow, by our tests."], "structure": {"cell": {"a": 8.739}, "sites": [["Ra", "8c", 0.25, 0.25, 0.25], ["La", "4a", 0, 0, 0], ["Sb", "4b", 0.5, 0.5, 0.5], ["O", "24e", 0.2709, 0, 0]], "relaxed_in": "r²SCAN", "before_relaxation": {"source": "a guess, made by putting other elements into another crystal's structure, with its cell estimated from like compounds, by learned potentials and a fit to DFT's volumes", "space_group": "R-3", "cell": {"a": 6.221, "c": 15.064}, "sites": [["Ra", "6c", 0, 0, 0.2509], ["La", "3a", 0, 0, 0], ["Sb", "3b", 0, 0, 0.5], ["O", "18f", 0.0274, 0.4982, 0.2439]]}}, "values": {"formation_energy_eV_per_atom": -2.812, "energy_above_hull_meV_per_atom": 0, "cohesive_energy_eV_per_atom": 5.46, "band_gap_eV": 4.62, "gap_is_direct": true, "least_direct_gap_eV": 4.62, "density_g_per_cm3": 8.05, "volume_Å3_per_atom": 16.68, "magnetic_order": "none", "formation_energy_with_spin_orbit_eV_per_atom": -2.806, "band_gap_with_spin_orbit_eV": 4.63, "least_direct_gap_with_spin_orbit_eV": 4.63, "dimensions_of_bonding": 3, "is_polar": false, "nearest_neighbours_Å": {"Sb–O": 2.0, "La–O": 2.37, "Ra–O": 3.1}, "neighbours": {"Ra": "12 O at 3.10 Å [RaO₁₂ cuboctahedron]", "La": "6 O at 2.37 Å [LaO₆ octahedron]", "Sb": "6 O at 2.00 Å [SbO₆ octahedron]", "O": "1 Sb at 2.00 Å, 1 La at 2.37 Å and 4 Ra at 3.10 Å"}, "shortest_distances_of_other_pairs_Å": {"Ra–La": 3.78, "Ra–Sb": 3.78}, "lowest_mixture_of_other_formulas": [{"formula": "Ra4Sb2O9", "space_group": "P6_3/mmc", "share_of_atoms": 0.75, "formation_energy_eV_per_atom": -2.391, "structure_is_by_analogy": true}, {"formula": "La2O3", "space_group": "P-3m1", "share_of_atoms": 0.25, "formation_energy_eV_per_atom": -3.683, "structure_is_from": "the Materials Project"}], "energy_above_that_mixture_meV_per_atom": -99}, "notes_on_the_results": {"notes": ["The crystal's relaxation began in space group R-3 with 10 atoms in the primitive cell, and ended within 0.03 Å of the higher symmetry of space group Fm-3m.", "Through its 12 O, Ra shares faces with 6 Ra, 4 La and 4 Sb, and corners with 12 Ra. Through its 6 O, La shares faces with 8 Ra, and corners with 6 Sb. Through its 6 O, Sb shares faces with 8 Ra, and corners with 6 La.", "Another structure of this formula, one built by analogy with a form of Ba₂LaSbO₆, in space group C2/m, is level with the crystal, and has nearly the same volume.", "The relaxed crystal is itself among the listed phases, one built by analogy with a form of Ba₂LaSbO₆.", "No moments survive from a start with parallel spins.", "The band gap is direct, at Γ."]}, "run_times": {"relaxation_and_ground_state": ["The learned potential PET-MAD, first guess at the structure, which DFT may not use (10 atoms): 12 s on 4 vCPUs (AMD EPYC).", "r²SCAN single point, 2 runs (10 atoms): 8 s (50 k-points) and 34 s (4×4×4 k-mesh, spin-polarised) on 4 vCPUs (Intel Xeon).", "r²SCAN relaxation (10 atoms, 4×4×4 k-mesh, 11 steps): 81 s on 4 vCPUs (Intel Xeon).", "r²SCAN relaxation (10 atoms, 6×6×6 k-mesh, 2 steps): 9 s on 16 vCPUs (Intel Xeon).", "r²SCAN single point with band energies, 2 runs (10 atoms, 4×4×4 k-mesh): 9 s (bands at 3 k-points) and 23 s (bands at 80 k-points) on 4 vCPUs (Intel Xeon).", "r²SCAN+SOC single point with band energies (10 atoms, 50 k-points, bands at 8 k-points): 21 s on 16 vCPUs (Intel Xeon).", "Together these used 19 vCPU-minutes."]}}